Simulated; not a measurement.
{"formula": "Ta2Te3", "space_group": "C2/m", "property": "lattice thermal conductivity", "of": {"temperature_K": 600}, "method": {"name": "the phonons' Boltzmann equation with three-phonon, four-phonon and isotope scattering but none by electrons, and wave-like tunnelling between branches, on forces from r²SCAN+rVV10", "program": "The DFT code, phono3py 4.13 and FourPhonon 1.3, with our own scripts for the force constants", "known_error": "In our test on six metals, against the lattice's part in published calculations that have the electrons' scattering, three came within 15% and three were about 2 to 4 times too high, and four carbides and nitrides that we checked for their high values were 4 to 9 times too high."}, "notes": ["The conductivity is a mean over directions, for the perfect lattice as it is at 0 K, whether or not that survives to this temperature.", "The force constants were fitted to the forces in 142 randomly displaced supercells, without the long-range forces of Born charges, which need a gap.", "Across weak bonds the value is the least sure: in three layered crystals, other random supercells moved it by 11 to 24%, and the ratio of the best direction to the worst by up to 37%.", "The strongest bonds set the cubic forces' share, which says little of a loosely held atom.", "The carriers' medians are weighted by the heat that each mode carries, and that of the free path needn't be the product of the other two. These medians follow whichever modes still carry the heat, so more scattering can raise them.", "The carriers' speed along a direction is only its part that way, and the figures that name no direction are of the mean.", "Branches are counted from the lowest at each wavevector.", "The phonons' mesh has 950 wavevectors, and a listed mode's share of the heat is that of all its equivalent wavevectors together. The modes nearest Γ also stand for the longer waves that the mesh misses, so their shares, and those of the lowest frequencies, depend on the mesh.", "Tunnelling between branches is in the conductivity, and is left out of the shares of the heat and of the medians.", "The grains' walls are taken to scatter every phonon. The values by axis within one grain have the bulk crystal's tunnelling.", "An element's sites are numbered in the order in which the structure lists them.", "The heat capacity and the diffusivity too are the vibrations' alone.", "The supercells' electrons are smeared by 0.2 eV, which weakens any anomaly that comes from the Fermi surface.", "Wavevectors q are in the reciprocal axes of the conventional cell.", "The values leave out spin–orbit coupling."], "caution": "Some of these results are doubtful; see the notes after them.", "values": {"conductivity_W_per_m_K": 2.4, "conductivity_by_axis_W_per_m_K": {"a": 0.46, "b": 4.0, "c": 2.0}, "principal_conductivities_W_per_m_K": [0.45, 2.9, 4.0], "isotopically_pure_conductivity_W_per_m_K": 2.4, "conductivity_in_100_nm_grains_W_per_m_K": 1.7, "conductivity_by_axis_within_one_100_nm_grain_W_per_m_K": {"a": 0.29, "b": 3.0, "c": 1.2}, "frequency_below_which_heat_is_carried_in_100_nm_grains_cm-1": {"50%": 40, "90%": 113}, "percent_of_heat_by_the_lowest_three_branches_in_100_nm_grains": 66, "lattice_thermal_diffusivity_mm2_per_s": 1.6, "isochoric_heat_capacity_MJ_per_m3_K": 1.55, "heat_carriers": {"median_free_path_nm": 32, "median_speed_km_per_s": 2.0, "median_lifetime_ps": 15, "percent_of_heat_capacity_that_carries_half_the_heat": 1.1}, "heat_carriers_along_the_best_direction": {"median_speed_km_per_s": 1.7, "median_lifetime_ps": 9.7, "percent_of_heat_capacity_that_carries_half_the_heat": 1.5}, "heat_carriers_along_the_worst_direction": {"median_speed_km_per_s": 1.2, "median_lifetime_ps": 38, "percent_of_heat_capacity_that_carries_half_the_heat": 0.1}, "frequency_below_which_heat_is_carried_cm-1": {"50%": 33, "90%": 83}, "percent_of_heat_by_frequency_cm-1": {"0 to 20": 26, "20 to 40": 36, "40 to 60": 19, "60 to 80": 9, "80 to 100": 3, "100 to 120": 2, "120 to 140": 3, "over 140": 3}, "percent_of_heat_by_branch": {"1": 20, "2": 23, "3": 31, "4": 8, "5": 5, "6": 2, "7 to 30": 11}, "modes_that_carry_the_most_heat": [{"branch": 3, "at": "q = (1/5, 0, −1/5)", "equivalent_wavevectors": 2, "frequency_cm-1": 15, "speed_km_per_s": 4.0, "lifetime_ps": 88, "percent_of_heat": 3.9}, {"branch": 3, "at": "q = (1/5, 0, 0)", "equivalent_wavevectors": 2, "frequency_cm-1": 14, "speed_km_per_s": 3.9, "lifetime_ps": 73, "percent_of_heat": 2.9}, {"branch": 3, "at": "q = (0, 1/19, 0)", "equivalent_wavevectors": 2, "frequency_cm-1": 19, "speed_km_per_s": 3.7, "lifetime_ps": 64, "percent_of_heat": 2.1}, {"branch": 3, "at": "q = (1/5, 1/19, −1/5)", "equivalent_wavevectors": 4, "frequency_cm-1": 23, "speed_km_per_s": 3.6, "lifetime_ps": 35, "percent_of_heat": 2.0}, {"branch": 3, "at": "q = (1/5, 1/19, 0)", "equivalent_wavevectors": 4, "frequency_cm-1": 24, "speed_km_per_s": 3.6, "lifetime_ps": 34, "percent_of_heat": 2.0}, {"branch": 2, "at": "q = (1/5, 1/19, −1/5)", "equivalent_wavevectors": 4, "frequency_cm-1": 16, "speed_km_per_s": 2.4, "lifetime_ps": 50, "percent_of_heat": 1.3}, {"branch": 2, "at": "q = (1/5, 1/19, 0)", "equivalent_wavevectors": 4, "frequency_cm-1": 15, "speed_km_per_s": 2.4, "lifetime_ps": 50, "percent_of_heat": 1.3}, {"branch": 3, "at": "q = (0, 1/19, 1/5)", "equivalent_wavevectors": 4, "frequency_cm-1": 32, "speed_km_per_s": 3.7, "lifetime_ps": 19, "percent_of_heat": 1.2}], "heat_capacity_weighted_anharmonic_linewidth_percent_of_frequency": 2.1, "cubic_forces_at_classical_thermal_displacements_percent_of_harmonic": 23, "four_phonon_percent_of_heat_carrying_phonons_scattering": 6, "tunnelling_percent_of_conductivity": 4}, "structure": {"cell": {"a": 14.673, "b": 3.518, "c": 12.294, "beta": 123.47}, "sites": [["Ta", "4i", 0.0835, 0, 0.1448], ["Ta", "4i", 0.2721, 0, 0.6117], ["Te", "4i", 0.0695, 0, 0.361], ["Te", "4i", 0.3104, 0, 0.2878], ["Te", "4i", 0.3968, 0, 0.0277]], "relaxed_in": "r²SCAN+rVV10", "starting_structure": "a measured one from the Crystallography Open Database"}, "ground_state": {"method": "r²SCAN+rVV10", "program": "dft", "energy_above_hull_meV_per_atom": 0, "magnetic_order": "none"}, "notes_on_the_results": {"notes": ["Its phonons live so long that scattering by electrons, which is left out, may well dominate. So the conductivity may be several times too high, and fall too fast with temperature.", "The direction of the lowest principal value lies 4° from a.", "In r²SCAN+rVV10 the crystal has no gap, or one of under 0.1 eV. Heat that electrons carry, which is most of a good metal's, is left out, and so is their scattering of phonons. In our test, InAs, InSb and black phosphorus, whose calculated gaps are under 0.1 eV, came within 13% of their measured conductivities. Cu, TiC and θ-TaN came within 15% of the lattice's part in published calculations that have that scattering, but W was 4 times as high. Al was about 2 to 3.5 times as high as published even without it. TiN, HfN, TaC and NbC, which were checked for their high values, were 4 to 9 times as high as published lattice parts.", "The conductivity would be 6% higher without four-phonon scattering, and 3% lower in the relaxation-time approximation.", "Our own correction for the longest sound waves, which phono3py's mesh samples poorly, gives 11% of the conductivity.", "Tunnelling isn't calculated again for the mean values without four-phonon scattering, with one isotope of each element and in grains, but is held at 0.10 W/(m K).", "By the fitted force constants, the lowest optical mode at Γ is 49 cm⁻¹, moving the atoms mostly along a, with 51% of its kinetic energy on Te (24% on Te1 and 18% on Te2) and 49% on Ta (32% on Ta2 and 17% on Ta1); and the lowest mode of the waves that double the cell, at q = (1, 0, 1/2), is 14 cm⁻¹, with 50% of its kinetic energy on Te (17% on Te2 and 17% on Te1) and 50% on Ta (25% on Ta2 and 24% on Ta1). Under 40 cm⁻¹ the fit can be off by tens of cm⁻¹, and can hide a weak instability.", "A separate calculation of its harmonic spectrum, by frozen waves, found no imaginary mode at its own wavevectors.", "The remaining notes are on the crystal's structure and ground state.", "Learned potentials relaxed some other structures of this formula and put them higher, and DFT didn't calculate them, so one may still be lower."]}, "run_times": {"this_property": ["Drawing of randomly displaced supercells: 2 s on 4 vCPUs (AMD EPYC).", "r²SCAN+rVV10 single point, 146 runs: from 15 s (30 atoms, 28 k-points) to 83 s (50 atoms, 40 k-points) on 16 vCPUs (AMD EPYC), summing to 90 min.", "phono3py and FourPhonon, phonon Boltzmann transport with three-phonon scattering and randomly sampled four-phonon processes, after a fit of force constants to given forces (10 atoms, 950 three-phonon q-points): 6.5 min on 16 vCPUs (Intel Xeon).", "Together these used 26 vCPU-hours."]}}